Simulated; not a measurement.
{"formula": "In6MoO12", "space_group": "R-3", "property": "band gap", "method": {"name": "HSE06, without phonons or spin–orbit coupling, but for the values that name the coupling", "program": "dft", "known_error": "In our tests on 25 oxides of early transition metals to which it gave 2 to 4 eV, HSE06 missed the measured gap, mostly an edge of absorption, by 0.4 eV on average, and was usually too wide."}, "notes": ["Coordinates of k are in the reciprocal axes of the conventional cell."], "structure": {"cell": {"a": 9.508, "c": 8.95}, "sites": [["In", "18f", 0.0336, 0.2497, 0.6444], ["Mo", "3a", 0, 0, 0], ["O", "18f", 0.0171, 0.1768, 0.8814], ["O", "18f", 0.0195, 0.2187, 0.3946]], "relaxed_in": "r²SCAN", "starting_structure": "a calculated one from the Alexandria database"}, "values": {"band_gap_eV": 3.67, "gap_type": "indirect", "valence_top_at": "zone-boundary point k = (0, 1, 0.5)", "conduction_bottom_at": "zone-boundary point k = (0.5, 0.5, 0)", "least_direct_gap_eV": 3.72, "least_direct_gap_at": "zone-boundary point k = (0, 1, 0.5)", "band_gap_with_spin_orbit_eV": 3.66}, "ground_state": {"method": "r²SCAN", "program": "dft", "energy_above_hull_meV_per_atom": 32, "band_gap_eV": 2.72, "magnetic_order": "none"}, "notes_on_the_results": {"notes": ["The gap with spin–orbit coupling is HSE06's, less the 0.01 eV that the coupling takes from the gap in r²SCAN on this structure."]}, "run_times": {"this_property": ["HSE06 single point with band energies (19 atoms, 54 k-points, bands at 3 k-points): 88 s on 16 vCPUs (AMD EPYC).", "r²SCAN+SOC single point with band energies (19 atoms, 54 k-points, with a search for the band edges over many further k-points): 2.1 min on 16 vCPUs (AMD EPYC).", "Together these used 57 vCPU-minutes.", "Of these, the runs added for a study of the band edges with spin–orbit coupling (methods run: r²SCAN+SOC) used 34 vCPU-minutes.", "A calculation may also rest on runs that weren't added for it."]}}